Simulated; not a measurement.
{"formula": "Ba2BiScO6", "space_group": "Fm-3m", "property": "Seebeck coefficient against doping and temperature", "of": {"carriers": "holes"}, "method": {"name": "Boltzmann equation at a constant relaxation time, on r²SCAN's bands with spin–orbit coupling", "program": "The DFT code and BoltzTraP2 26.3.1", "known_error": "In our only tests with gaps over 1 eV in r²SCAN, on three oxides and TiCoSb, whose gaps reach 2.2 eV, it fell short of all 14 measured coefficients, typically by a third."}, "notes": ["BoltzTraP2 interpolated the bands from 71 k-points that symmetry leaves distinct, and misses further points near the edges by about 1 meV.", "Each mass is that of one parabolic band with as many holes and the same conductivity or Seebeck coefficient.", "While one sign of carrier conducts, the coefficient depends on how the relaxation time changes with energy, and not on its length. The second set of values has scattering in proportion to the density of states, which in doped crystals missed measurements by more, nearly always falling short, and sometimes had the wrong sign.", "Doping only moves the Fermi level in the static crystal's bands, which is crude at 10²¹ per cm³. Phonon drag and polarons are left out, and whether the crystal can be so doped or so heated isn't calculated.", "The remaining notes are on the crystal's structure and ground state.", "The gap in r²SCAN is typically 20 to 30% too narrow, by our tests."], "caution": "Some of these results are doubtful; see the notes after them.", "structure": {"cell": {"a": 8.383}, "sites": [["Ba", "8c", 0.25, 0.25, 0.25], ["Bi", "4a", 0, 0, 0], ["Sc", "4b", 0.5, 0.5, 0.5], ["O", "24e", 0.2499, 0, 0]], "relaxed_in": "r²SCAN", "starting_structure": "a calculated one from the Alexandria database"}, "values": {"net_doping_per_cm3": [1e+18, 1e+19, 1e+20, 1e+21], "seebeck_coefficient_microvolt_per_K": {"300 K": [741, 543, 346, 158], "600 K": [808, 610, 411, 214], "900 K": [846, 648, 450, 252]}, "seebeck_coefficient_with_scattering_by_density_of_states_microvolt_per_K": {"300 K": [684, 486, 294, 136], "600 K": [777, 578, 381, 189], "900 K": [816, 617, 419, 222]}, "conductivity_over_relaxation_time_1e18_per_ohm_m_s": {"300 K": [0.014, 0.14, 1.4, 13], "600 K": [0.013, 0.13, 1.3, 12], "900 K": [0.011, 0.11, 1.1, 11]}, "fermi_level_below_the_valence_band_top_eV": {"300 K": [-0.15, -0.09, -0.03, 0.04], "600 K": [-0.36, -0.24, -0.12, 0.01], "900 K": [-0.59, -0.42, -0.24, -0.05]}, "conductivity_mass_in_electron_masses": {"300 K": [2.0, 2.0, 2.1, 2.1], "600 K": [2.2, 2.2, 2.2, 2.3], "900 K": [2.5, 2.5, 2.5, 2.6]}, "seebeck_mass_in_electron_masses": {"300 K": [6.8, 6.8, 6.8, 6.6], "600 K": [5.7, 5.7, 5.7, 5.4], "900 K": [5.1, 5.1, 5.1, 5.0]}, "highest_power_factor_over_relaxation_time_1e10_W_per_m_K2_s": {"300 K": 34, "600 K": 56, "900 K": 69}, "doping_at_that_power_factor_per_cm3": {"300 K": 1e+21, "600 K": 1e+21, "900 K": 1e+21}, "seebeck_coefficient_at_that_power_factor_microvolt_per_K": {"300 K": 161, "600 K": 214, "900 K": 252}, "gap_of_these_bands_eV": 2.41}, "ground_state": {"method": "r²SCAN", "program": "dft", "energy_above_hull_meV_per_atom": 0, "magnetic_order": "none"}, "notes_on_the_results": {"notes": ["The bands have a gap of 2.41 eV, against a gap of 2.38 eV without spin–orbit coupling.", "Within 0.3 eV of their top, the valence bands have maxima at Γ (one valley, shared by 2 bands), at Γ (one valley, 0.02 eV lower) and at L (4 valleys, 0.28 eV lower). Valleys with a barrier of under 15 meV between them count as one.", "The highest power factor is sought among the dopings of 10¹⁷ to 10²¹ per cm³ that give the coefficient the carriers' own sign, and leave the Fermi level within 0.5 eV of the gap. At 600 and 900 K it is still rising at one of those limits."]}, "run_times": {"this_property": ["r²SCAN+SOC single point with band energies, 2 runs (10 atoms, 4×4×4 k-mesh): 6 s (bands at 20 k-points) and 10 s (bands at 74 k-points) on 16 vCPUs (AMD EPYC).", "r²SCAN+SOC single point with band energies (10 atoms, 4×4×4 k-mesh, bands at 5 k-points): 17 s on 4 vCPUs (Intel Xeon).", "BoltzTraP2, band interpolation and Boltzmann transport (10 atoms, 10 bands, 71 irreducible k-points): 5 s on 4 vCPUs (Intel Xeon).", "BoltzTraP2, band interpolation and search for valleys (10 atoms, 10 bands, 71 irreducible k-points): 2 s on 4 vCPUs (Intel Xeon).", "Together these used 5.9 vCPU-minutes."]}}